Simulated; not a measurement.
{"formula": "Hf2Zr3Zn3", "space_group": "Immm", "property": "plasma frequency and Fermi velocity", "method": {"name": "r²SCAN", "program": "The DFT code and BoltzTraP2 26.3.1", "known_error": "In our tests on 28 metals, its plasma frequencies missed the measured ones by 13% in the median and were mostly too high, most of all in the magnets Fe and FeSn, at 1.7 and 2.6 times the measured."}, "notes": ["BoltzTraP2 interpolated the bands from 4620 irreducible k-points. The sums over the Fermi surface are at 300 K, without spin–orbit coupling. The plasma frequency is Drude's, unscreened. All electrons are taken to have one mean free path λ, which isn't calculated. Correlations that make electrons heavier are left out."], "values": {"plasma_frequency_eV": 1.99, "rms_fermi_velocity_1e5_m_per_s": 2.18, "resistivity_times_mean_free_path_1e-16_ohm_m2": 30.0, "lowest_plasma_frequency_eV": 1.79, "highest_plasma_frequency_eV": 2.16, "resistivity_times_mean_free_path_along_best_axis_1e-16_ohm_m2": 25.2, "resistivity_times_mean_free_path_along_worst_axis_1e-16_ohm_m2": 37.3}, "structure": {"cell": {"a": 3.266, "b": 4.878, "c": 19.562}, "sites": [["Hf", "4i", 0, 0, 0.233], ["Zr", "2a", 0, 0, 0], ["Zr", "4j", 0.5, 0, 0.3765], ["Zn", "2c", 0.5, 0.5, 0], ["Zn", "4j", 0.5, 0, 0.1162]], "relaxed_in": "r²SCAN", "starting_structure": "a calculated one from the Alexandria database"}, "ground_state": {"method": "r²SCAN", "program": "dft", "energy_above_hull_meV_per_atom": 47, "magnetic_order": "none"}, "notes_on_the_results": {"notes": ["The plasma frequency is 2.16 eV along b, 1.99 along a and 1.79 along c, with a root mean square of 1.99. On their own k-mesh, these sums have 0.62 states per eV and atom at the Fermi level.", "The resistivity times λ is 25.2 × 10⁻¹⁶ Ω m² along b, 29.8 along a and 37.3 along c, with a harmonic mean of 30.0."]}, "run_times": {"this_property": ["r²SCAN single point with band energies (8 atoms, 336 k-points, bands at 98 k-points): 25 s on 4 vCPUs (AMD EPYC).", "r²SCAN single point with band energies, 9 runs (8 atoms, 336 k-points): from 14 s (bands at 229 k-points) to 47 s (bands at 2,310 k-points) on 16 vCPUs (AMD EPYC), summing to 3.6 min.", "BoltzTraP2, band interpolation and Boltzmann transport, 4 runs (8 atoms, 5 bands): from 3 s (98 irreducible k-points) to 11 s (1,533 irreducible k-points) on 4 vCPUs (AMD EPYC), summing to 21 s.", "BoltzTraP2, band interpolation and Boltzmann transport (8 atoms, 5 bands, 4,620 irreducible k-points): 1.8 min on 32 vCPUs (AMD EPYC).", "Together these used 2.0 vCPU-hours."]}}